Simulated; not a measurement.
{"formula": "CeIrI", "space_group": "P-3m1", "property": "orbital make-up of the electronic states", "method": {"name": "r²SCAN+rVV10, with Löwdin's projections of the states", "program": "our DFT code", "known_error": "In our tests on 61 crystals, our DFT code and VASP agreed within 0.05 eV on a centre and 1 point on a share nine times in ten, but another choice of orbitals often changes a share by 10 to 60% of itself, and typically moves a centre by 0.1 eV, or by 0.3 for an early metal's d and 0.7 for a metal's p."}, "notes": ["Our DFT code projects the states on free atoms' orbitals, made orthogonal by Löwdin's method, and our own script averages over energy, so counts and shares are approximate.", "A shell's centre is the mean energy of the middle 80% of its filled states, over all its element's atoms, and its marks are the means around their 10% and 90% points. Its count includes its share of the bonds, so a formally empty shell has one too.", "Energies are from the Fermi level, and states are counted down to −12 eV, or −17 for Ce 5d and I 5p. A shell may have gaps between its marks, so its centre is a mean and needn't be a level. Weight in a distant band can pull a mark far out, and the centre too.", "Densities of states are of both spins, and are converged to about 5%, except beside narrow peaks and in dips. Those at the Fermi level are averaged over about 0.1 eV, so beside a steep edge they take in its tail.", "The rest of the states lies in shells that aren't named, such as most elements' outer s, or in no orbital, as between the atoms. Most metals' empty p shells aren't projected on, so their neighbours' counts and shares take in part of that weight.", "The d shell of Ce is wide enough to take in part of the neighbours' states, so its weight in the filled states and at the Fermi level can be too high.", "These states are calculated without spin–orbit coupling, which would split Ce 4f, I 5p and Ir 5d.", "The remaining notes are on the crystal's structure and ground state.", "r²SCAN leaves the 4f electron of trivalent Ce at the Fermi level, which can make an insulator a metal. A partly filled 4f shell has several states in r²SCAN, and a calculation can end in one that is up to 0.1 eV per atom above the lowest.", "Without a U, r²SCAN+rVV10 can turn an insulating oxide or halide with moments into a metal.", "r²SCAN+rVV10 can give a metal moments that are too large, or that the real one lacks, and can choose the wrong order."], "caution": "The crystal's structure or ground state is in some doubt; see the notes after the results.", "structure": {"cell": {"a": 4.338, "c": 11.415}, "sites": [["Ce", "2c", 0, 0, 0.1644], ["Ir", "2d", "1/3", "2/3", 0.0036], ["I", "2d", "1/3", "2/3", 0.6479]], "relaxed_in": "r²SCAN+rVV10", "starting_structure": "a calculated one, made by putting other elements into a structure from the Materials Project or the Crystallography Open Database and relaxing it with the learned potential PET-OMat"}, "values": {"filled_shells": {"Ce 5d": {"electrons_per_atom": 1.9, "centre_eV": -3.27, "lower_mark_eV": null, "upper_mark_eV": -1.1}, "Ce 4f": {"electrons_per_atom": 1.2, "centre_eV": -0.37, "lower_mark_eV": -2.3, "upper_mark_eV": -0.1}, "Ir 5d": {"electrons_per_atom": 8.0, "centre_eV": -3.0, "lower_mark_eV": -5.0, "upper_mark_eV": -0.8}, "I 5p": {"electrons_per_atom": 5.2, "centre_eV": -3.54, "lower_mark_eV": -4.5, "upper_mark_eV": -2.5}}, "states_at_the_fermi_level_per_eV_per_atom": 0.38, "mean_states_per_eV_per_atom_in_ranges_from_the_fermi_level": {"−1.5 to 0 eV": 0.71, "−0.3 to 0 eV": 1.11, "0 to 0.3 eV": 0.17, "0 to 1.5 eV": 1.46}, "shares_at_the_fermi_level_percent": {"Ce 4f": 71, "Ir 5d": 13, "Ce 5d": 9, "I 5p": 2, "the rest": 4}, "states_at_the_fermi_level_per_eV_per_atom_of_its_element": {"Ce 5d": 0.1, "Ce 4f": 0.8, "Ir 5d": 0.15, "I 5p": 0.026}}, "ground_state": {"method": "r²SCAN+rVV10", "program": "our DFT code", "energy_above_hull_meV_per_atom": 18, "magnetic_order": "antiferromagnetic", "kind_of_order_is_decided_in_this_method": false}, "notes_on_the_results": {"notes": ["Part of Ce 5d lies far down, among the s bands, which pull its lower mark down to −6.5 eV, so that isn't given as a value.", "Within 1.5 eV of the Fermi level the density of states, per eV and atom and averaged over about 0.1 eV, is highest (4.16) at the upper end of that range. Within 1.5 eV of the Fermi level it is lowest (0.14) at +0.25 eV.", "The remaining notes are on the crystal's structure and ground state.", "The magnetic order is undecided, since the states that were compared may fill their orbitals differently.", "Spin–orbit coupling takes the ground state's density of states at the Fermi level from 0.38 to 0.59 per eV per atom. So large a change may come from a sharp peak, and is then unreliable."]}, "run_times": {"this_property": ["Our DFT code, r²SCAN+rVV10 single point with density of states (12 atoms, 300 k-points, 972-point k-mesh for the density of states, spin-polarised): 57 s on 16 vCPUs (AMD EPYC)."]}}